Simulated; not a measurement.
{"formula": "Ca2HfVO6", "space_group": "P2_1/c", "property": "refractive index and optical absorption", "method": {"name": "r²SCAN+U by independent particles, moved to HSE06's gap, without excitons, local fields, phonons or spin–orbit coupling", "program": "dft", "known_error": "We have no test on magnets, and in our tests on 54 other crystals with direct gaps over 1.2 eV, it missed the refractive index measured below the gap by 3% on average."}, "notes": ["The onsets share the error of HSE06's gap. In our tests on seven magnetic oxides of Ti or V, HSE06's gap was 0.9 to 2.2 eV wider than the measured one.", "Coordinates of k are in the reciprocal axes of the conventional cell.", "The remaining notes are on the crystal's structure and ground state.", "r²SCAN+U can choose the wrong magnetic order, or give one to a crystal that really has none.", "A U can give moments to a compound with one d electron that really has none, as it does the metal SrVO₃, and VO₂, whose ions really pair."], "caution": "Some of these results are doubtful; see the notes after them.", "values": {"refractive_index_at_long_wavelengths": 2.13, "electronic_permittivity": 4.54, "refractive_index_at_589_nm": 2.23, "refractive_index_at_589_nm_by_polarisation": {"nearly perpendicular to the bc plane": 2.19, "at 8° from c": 2.25, "along b": 2.26}, "birefringence_at_long_wavelengths": 0.056, "birefringence_at_589_nm": 0.064, "abbe_number": null, "onset_of_direct_absorption_at_1_per_μm_eV": 2.77, "onset_above_band_gap_eV": 0.25, "onset_of_direct_absorption_at_10_per_μm_eV": 2.89, "direct_absorption_at_589_nm_per_μm": 0, "efficiency_of_an_ideal_solar_cell_0.5_μm_thick_by_direct_absorption_percent": 6.3}, "structure": {"cell": {"a": 5.431, "b": 5.534, "c": 9.508, "beta": 124.76}, "sites": [["Ca", "4e", 0.259, 0.0457, 0.7494], ["Hf", "2a", 0, 0, 0], ["V", "2d", 0.5, 0, 0.5], ["O", "4e", 0.1696, 0.0268, 0.2559], ["O", "4e", 0.2568, 0.6996, 0.0469], ["O", "4e", 0.354, 0.2185, 0.0441]], "relaxed_in": "r²SCAN+U (U = 1 eV on V)", "starting_structure": "a calculated one from the Alexandria database"}, "ground_state": {"method": "r²SCAN+U", "program": "dft", "energy_above_hull_meV_per_atom": 26, "magnetic_order": "ferromagnetic"}, "notes_on_the_results": {"notes": ["Every transition is moved up by 1.57 eV, which makes the least direct gap 2.59 eV, as in HSE06. The band gap in HSE06 is 2.52 eV, and without phonons nothing is absorbed between the two.", "The transition across r²SCAN+U's least direct gap, at a point near k = (0.02, 0, −0.46), is weak: its Kane energy 2|p|²/m is 0.02 eV, as a mean over polarisations. Several states lie at each end, and the Kane energy is summed over those at one end. The first transition at that point whose mean Kane energy is 1 eV or more lies 1.78 eV higher.", "Some polarisation reaches 1 per μm at 2.67 eV, and at 2.79 eV all of them do, a spread of 0.12 eV. The first polarisation lies nearly perpendicular to the ab plane and the last along b, 90° apart.", "Up to 10 eV, the mean ε₂, smoothed, has peaks of 3.0 at 3.0 eV, 3.6 at 5.3 eV and 5.9 at 8.7 eV.", "The mean index rises by 0.1420 from 656 to 486 nm, for an Abbe number of 8.7, which doesn't count, since the crystal absorbs at or near those wavelengths.", "Sunlight (AM1.5G) offers 6.0 mA/cm² above the band gap of 2.52 eV, of which a film 500 nm thick on a mirror, with no reflection at its front, absorbs 3.1 by direct transitions. With only the radiative loss of a perfect absorber with that gap, a film's efficiency would be 6.3%. That is as uncertain as the absorption near the edge.", "The shift exceeds the gap that it corrects, so the strength of the absorption near the edge is uncertain. Where that absorption is strong, the index is uncertain too, even at long wavelengths. In a magnet one shift for all transitions is crude, and those within an ion's own shell, which colour many such crystals, are missing."]}, "run_times": {"this_property": ["HSE06 single point with band energies (20 atoms, 36 k-points, bands at 8 k-points, spin-polarised): 1.7 min on 16 vCPUs (AMD EPYC).", "r²SCAN+U single point with independent-particle optics, 2 runs (20 atoms, 192 k-points, spin-polarised): 79 s (1 k-point for the optics, 66 empty bands) and 28 min (94 empty bands) on 16 vCPUs (AMD EPYC).", "Together these used 8.4 vCPU-hours."]}}